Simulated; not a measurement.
{"formula": "MnCr2Se2S2", "space_group": "F-43m", "property": "orbital make-up of the electronic states", "method": {"name": "r²SCAN, with Löwdin's projections of the states", "program": "our DFT code", "known_error": "In our tests on 61 crystals, our DFT code and VASP agreed within 0.05 eV on a centre and 1 point on a share nine times in ten, but another choice of orbitals often changes a share by 10 to 60% of itself, and typically moves a centre by 0.1 eV, or by 0.3 for an early metal's d and 0.7 for a metal's p."}, "notes": ["Our DFT code projects the states on free atoms' orbitals, made orthogonal by Löwdin's method, and our own script averages over energy, so counts and shares are approximate.", "A shell's centre is the mean energy of the middle 80% of its filled states, over all its element's atoms, and its marks are the means around their 10% and 90% points. Its count includes its share of the bonds, so a formally empty shell has one too.", "Energies are from the valence-band top, and states are counted down to −12 eV, or −17 for Cr 3d, Se 4p and S 3p. A shell may have gaps between its marks, so its centre is a mean and needn't be a level. Weight in a distant band can pull a mark far out, and the centre too.", "The shares of the highest filled and the lowest empty state are means over any states that are degenerate with them. Those within 0.3 eV can differ, since a flatter band nearby can outweigh that state.", "The rest of the states lies in shells that aren't named, such as most elements' outer s, or in no orbital, as between the atoms. Most metals' empty p shells aren't projected on, so their neighbours' counts and shares take in part of that weight.", "These states are calculated without spin–orbit coupling, which would split Se 4p.", "The remaining notes are on the crystal's structure and ground state.", "r²SCAN can choose the wrong magnetic order, or give one to a crystal that really has none."], "caution": "The crystal's structure or ground state is in some doubt; see the notes after the results.", "values": {"filled_shells": {"Mn 3d": {"electrons_per_atom": 5.3, "centre_eV": -2.87, "lower_mark_eV": -4.3, "upper_mark_eV": -1.2}, "Cr 3d": {"electrons_per_atom": 4.7, "centre_eV": -2.14, "lower_mark_eV": -5.0, "upper_mark_eV": -0.9}, "Se 4p": {"electrons_per_atom": 4.7, "centre_eV": -2.89, "lower_mark_eV": -4.9, "upper_mark_eV": -0.9}, "S 3p": {"electrons_per_atom": 4.8, "centre_eV": -3.09, "lower_mark_eV": -4.9, "upper_mark_eV": -1.0}}, "shares_within_0.3_eV_of_the_valence_band_top_percent": {"Se 4p": 34, "Cr 3d": 25, "S 3p": 25, "Mn 3d": 12, "the rest": 4}, "shares_within_0.3_eV_of_the_conduction_band_bottom_percent": {"Cr 3d": 53, "S 3p": 14, "Se 4p": 11, "Mn 3d": 9, "the rest": 13}, "shares_of_the_highest_filled_state_percent": {"Se 4p": 40, "S 3p": 27, "Mn 3d": 17, "Cr 3d": 11, "the rest": 6}, "shares_of_the_lowest_empty_state_percent": {"Cr 3d": 62, "S 3p": 10, "Mn 3d": 6, "Se 4p": 5, "the rest": 17}, "other_spins_edge_below_the_valence_band_top_eV": 0.39, "other_spins_edge_above_the_conduction_band_bottom_eV": 0.56, "top_and_bottom_have_opposite_spins": false}, "structure": {"cell": {"a": 10.378}, "sites": [["Mn", "4a", 0, 0, 0], ["Mn", "4c", 0.25, 0.25, 0.25], ["Cr", "16e", 0.6203, 0.6203, 0.6203], ["Se", "16e", 0.8642, 0.8642, 0.8642], ["S", "16e", 0.3864, 0.3864, 0.3864]], "relaxed_in": "r²SCAN", "starting_structure": "a calculated one from the Materials Project"}, "ground_state": {"method": "r²SCAN", "program": "our DFT code", "energy_above_hull_meV_per_atom": 11, "magnetic_order": "ferrimagnetic"}, "notes_on_the_results": {"notes": ["The remaining notes are on the crystal's structure and ground state.", "Without a U, the gap in r²SCAN of a compound with moments on an open d shell can be several times too narrow."]}, "run_times": {"this_property": ["Our DFT code, r²SCAN single point with density of states (14 atoms, 5×5×5 k-mesh, 10×10×10 k-mesh for the density of states, spin-polarised): 49 s on 16 vCPUs (AMD EPYC)."]}}